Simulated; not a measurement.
{"formula": "K2SrGeO4", "space_group": "I-4", "property": "Bader charges", "method": {"name": "r²SCAN, with Bader's analysis of the density", "program": "our DFT code", "known_error": "In our tests on over 100 crystals, our DFT code's and VASP's mean charges of an element differed by 0.01 e in the median, and by about 0.3 e at most, in perchlorates, where our DFT code's match a calculation with all the electrons."}, "notes": ["A Bader charge is not an oxidation state: in a salt it's usually smaller, and in an alloy it also counts how the atoms share the space.", "Our own script averages the atoms' charges, and gives any maximum of the density on a bond between two like atoms of a non-metal or metalloid to those atoms.", "The remaining notes are on the crystal's structure and ground state.", "The gap in r²SCAN is typically 20 to 30% too narrow, by our tests."], "structure": {"cell": {"a": 6.048, "c": 8.096}, "sites": [["K", "2a", 0, 0, 0], ["K", "2c", 0, 0.5, 0.25], ["Sr", "2b", 0, 0, 0.5], ["Ge", "2d", 0, 0.5, 0.75], ["O", "8g", 0.1591, 0.3089, 0.6345]], "relaxed_in": "r²SCAN", "starting_structure": "a calculated one from the Alexandria database"}, "values": {"mean_charges_e": {"K": 0.84, "Sr": 1.59, "Ge": 2.38, "O": -1.41}, "mean_basin_volumes_Å3": {"K": 21.0, "Sr": 19.4, "Ge": 8.6, "O": 19.5}}, "ground_state": {"method": "r²SCAN", "program": "our DFT code", "energy_above_hull_meV_per_atom": 58, "magnetic_order": "none"}, "run_times": {"this_property": ["Our DFT code, r²SCAN single point with Bader charges (8 atoms, 288 k-points): 17 s on 4 vCPUs (Intel Xeon)."]}}